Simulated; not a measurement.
{"formula": "Fr2WI6", "space_group": "Fm-3m", "property": "magnetic ground state among collinear orders", "method": {"name": "r²SCAN+U+rVV10 (U = 3 eV on W)", "program": "dft", "known_error": "On oxides and halides with a U in our tests, it told rightly whether a magnet has a net moment or is an antiferromagnet in 158 of 184, missed measured ordered moments by 0.3 μB on average, and gave an order to 10 of 11 that really have none."}, "notes": ["The moments are spins alone, and a site's is that within a sphere whose radius is about 0.4 of its atom's shortest bond. That holds only a third to three quarters of a 4d or 5d ion's spin.", "The values with spin–orbit coupling rest on a further run, with no atom moved and the spins started along c. All the others leave it out.", "Nearly all the compounds of Fr from which the hull is built are copies of like elements' compounds, so a missing competing phase is likelier than usual.", "The magnetic orders were compared without spin–orbit coupling, which is strong on W, and can change which is lowest."], "caution": "Some of these results are doubtful; see the notes after them.", "values": {"magnetic_order": "antiferromagnetic", "kind_of_order_is_decided_in_this_method": true, "net_moment_μB_per_formula_unit": 0.0, "site_moments_μB": {"W": [1.6, -1.6]}, "with_spin_orbit": {"sizes_of_spin_moments_μB": {"W": 1.58}}, "without_it_on_the_same_k_points": {"sizes_of_spin_moments_μB": {"W": 1.6}}, "list_of_orders": [{"order": "the ground state's order (spins opposed in half of the W–W pairs at 8.17 Å)", "energy_meV_per_magnetic_atom": -0.7}, {"order": "spins opposed in 2/3 of the W–W pairs at 8.17 Å", "energy_meV_per_magnetic_atom": -0.3}, {"order": "parallel spins", "energy_meV_per_magnetic_atom": 0}, {"order": "no moments", "energy_meV_per_magnetic_atom": 1206}]}, "structure": {"cell": {"a": 11.55}, "sites": [["Fr", "8c", 0.25, 0.25, 0.25], ["W", "4a", 0, 0, 0], ["I", "24e", 0.241, 0, 0]], "relaxed_in": "r²SCAN+U+rVV10 (U = 3 eV on W)", "starting_structure": "a guess, made by putting other elements into another crystal's structure, with its cell estimated from like compounds, by learned potentials and a fit to DFT's volumes"}, "ground_state": {"method": "r²SCAN+U+rVV10", "program": "dft", "energy_above_hull_meV_per_atom": 5}, "notes_on_the_results": {"notes": ["By their coarse meshes of k-points, the list's energies can be several meV off.", "Spins are opposed in half of the W–W pairs at 8.17 Å and in all at 11.55 Å. The spins form alternating (111) layers, 6.7 Å apart. With its spins parallel, the net moment is 2.00 μB per formula unit, which counts the spin outside the spheres too. The spins lie 8.2 Å or more apart and hardly couple, so they would be paramagnetic at all but the lowest temperatures.", "This is the lowest state found from four collinear starts. The list's distances and energies, per W, are from rougher runs with fewer k-points, on the structure relaxed from parallel spins. With the full k-points, and relaxed only where that promised a gain, this state lies 0.7 meV per W below parallel spins. Relaxing this order promised next to no gain, so its structure is the one to which the parallel start relaxed.", "The electrons with a U may settle in several states, and this is the lowest that a search found in this cell. The orbitals with a U have less symmetry than the starting structure, and the atoms were free to follow. A run that starts from free atoms' orbitals, with high parallel spins, ends instead in a metal. That lies 26 meV per atom above the lowest state that a search of the orbitals finds, with both on a starting guess that a learned potential had relaxed and DFT hadn't.", "The ground state's band edges weren't searched for again with spin–orbit coupling, so its gap with that may be too wide.", "The gap in r²SCAN+U+rVV10 may be too narrow, but a U on Mo or W can also open a gap in a crystal that is really a metal."]}}